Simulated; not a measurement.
{"formula": "MgSnP2O7", "space_group": "P-1", "property": "band gap", "method": {"name": "HSE06, without phonons or spin–orbit coupling, but for the values that name the coupling", "program": "dft", "known_error": "In our tests on crystals other than halides to which it gave 4 to 6 eV, HSE06 missed 14 measured band gaps by 0.4 eV on average, nearly always too narrow, and 28 edges of absorption by as much, either way."}, "notes": ["The change that spin–orbit coupling makes to the gap is from HSE06 made self-consistent with it.", "Coordinates of k are in the reciprocal axes of the conventional cell."], "caution": "The crystal's structure or ground state is in some doubt; see the notes after the results.", "structure": {"cell": {"a": 6.602, "b": 6.859, "c": 7.032, "alpha": 76.25, "beta": 64.01, "gamma": 82.27}, "sites": [["Mg", "2i", 0.1799, 0.1733, 0.3979], ["Sn", "2i", 0.383, 0.2878, 0.7761], ["P", "2i", 0.1521, 0.6463, 0.1912], ["P", "2i", 0.2842, 0.8139, 0.7167], ["O", "2i", 0.0876, 0.3315, 0.6399], ["O", "2i", 0.1106, 0.9188, 0.6328], ["O", "2i", 0.1333, 0.7136, 0.9604], ["O", "2i", 0.2467, 0.4332, 0.1937], ["O", "2i", 0.2978, 0.7959, 0.1969], ["O", "2i", 0.4148, 0.6494, 0.5914], ["O", "2i", 0.4548, 0.9454, 0.7155]], "relaxed_in": "r²SCAN", "starting_structure": "a calculated one from the Materials Project"}, "values": {"band_gap_eV": 4.81, "gap_type": "direct", "valence_top_at": "zone-boundary point k = (0.5, 0.5, 0.5)", "conduction_bottom_at": "zone-boundary point k = (0.5, 0.5, 0.5)", "least_direct_gap_eV": 4.81, "band_gap_with_spin_orbit_eV": 4.77, "least_direct_gap_with_spin_orbit_eV": 4.77}, "ground_state": {"method": "r²SCAN", "program": "dft", "energy_above_hull_meV_per_atom": 67, "band_gap_eV": 4.08, "band_gap_with_spin_orbit_eV": 4.04, "magnetic_order": "none"}, "notes_on_the_results": {"notes": ["The remaining notes are on the crystal's structure and ground state.", "Another structure of this formula, one from the Materials Project in space group P2_1/c, lies 30 meV per atom below the crystal."]}, "run_times": {"this_property": ["HSE06 single point with band energies, 2 runs (22 atoms): 13 s (18 k-points, bands at 1 k-point) and 18 s (3×3×3 k-mesh, bands at 7 k-points) on 16 vCPUs (AMD EPYC).", "HSE06+SOC single point with band energies (22 atoms, 18 k-points, bands at 1 k-point): 76 s on 16 vCPUs (AMD EPYC).", "Together these used 29 vCPU-minutes."]}}